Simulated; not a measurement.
{"formula": "Sc2IrGa8", "space_group": "P4/mmm", "property": "optical response and colour of a metal", "method": {"name": "r²SCAN", "program": "dft", "known_error": "In our tests on 21 metals, its reflectance near 633 nm missed the measured one by 4 percentage points in the median, but by 19 to 28 in copper, TiN and AuAl₂, and in an earlier test by 38 in VN."}, "notes": ["The spectrum is that of independent particles, without local fields or spin–orbit coupling. The free electrons' damping isn't calculated, but taken as 0.1 eV. The transitions between bands are smeared by 0.1 eV, and their lifetimes, which would smooth peaks and dips, are left out.", "A reflectance is a flat surface's at normal incidence, and the colour is that of its mirror reflection in daylight. They and ε are means over polarisations. The film is free-standing and has that mean ε, and the sunlight is AM1.5G. The sphere is far smaller than the wavelength, and a value for a range is a mean over photon energy.", "The lowest plasmon is taken as the first energy at which ε₁ rises through zero with an ε₂ under 2, or under 5 if that zero is sharp. The strongest peak of energy loss can lie far higher. Over 8 eV ε₁ often grazes zero, so the plasmon can be many eV wide, and another zero could have counted. Its energy hasn't been tested against measurement."], "structure": {"cell": {"a": 4.166, "c": 10.764}, "sites": [["Sc", "2g", 0, 0, 0.3123], ["Ir", "1a", 0, 0, 0], ["Ga", "2e", 0, 0.5, 0.5], ["Ga", "2h", 0.5, 0.5, 0.3084], ["Ga", "4i", 0, 0.5, 0.1298]], "relaxed_in": "r²SCAN", "starting_structure": "a calculated one from the Alexandria database"}, "values": {"unscreened_plasma_energy_of_free_electrons_eV": 5.22, "least_unscreened_plasma_energy_over_polarisations_eV": 4.1, "polarisation_of_plasmon_and_onset": "across c", "lowest_plasmon_eV": 14.97, "interband_onset_eV": null, "reflectance_percent": {"450 nm": 60, "550 nm": 62, "633 nm": 61, "650 nm": 61}, "permittivity_at_633_nm": {"ε1": -2.5, "ε2": 30}, "interband_ε2": {"0.5 eV": 47, "0.75 eV": 39, "1 eV": 33, "1.25 eV": 37, "1.5 eV": 30, "2 eV": 29, "3 eV": 17, "5 eV": 8.9}, "plasmonic_quality_−ε1/ε2_at_633_nm": 0.08, "colour_CIELAB": {"L*": 83, "a*": 0, "b*": 1, "C*": 1}, "sunlight_absorbed_by_an_opaque_piece_percent": 37, "daylight_through_a_10_nm_film_percent": 16, "width_of_hyperbolic_range_eV": 0.0, "absorption_of_a_small_sphere_in_water_um2_per_um3": {"400 to 700 nm": 12, "700 to 1350 nm": 4.4}, "mean_interband_ε2_from_800_to_2500_nm": 37}, "ground_state": {"method": "r²SCAN", "program": "dft", "energy_above_hull_meV_per_atom": 1, "magnetic_order": "none"}, "notes_on_the_results": {"notes": ["The free electrons' plasma energy is 5.22 eV (5.7 across c and 4.1 along c). The plasmon is given for light polarised across c, where the crystal conducts best. That polarisation's ε₁ first rises through zero at 1.48 eV, but with an ε₂ of 26 that is too damped to count as a plasmon. The lowest zero that is sharp, or has little loss, is the plasmon at 14.97 eV.", "For light polarised across c, the ε₂ of the transitions between bands is already over 1 at 0.3 eV, the lowest energy that is looked at, so no onset is given. A clear window, in which it stays under 1 just above the plasmon, is looked for only where the plasmon lies under 5 eV.", "At 633 nm, by axis, ε is −5.6 + 33i across c and 3.6 + 24i along c. Depending on the polarisation, it reflects 64% across c and 55% along c, a contrast of 10 points by the unrounded values.", "The absorption of a small sphere of it in water has no strong, clear peak between 0.5 and 5 eV, but rises to 56 μm² per μm³ by 5 eV. The sphere's plasmon needs ε₁ near −3.5 and a small ε₂.", "From 1.86 eV to 2.36 eV, ε₁ is negative for one polarisation and positive for another, and that is the widest of several such stretches. But to count as hyperbolic it has to be larger in size than ε₂ in both, and no such range is 0.05 eV wide. Within that stretch it comes nearest at 2.00 eV, where ε is −6.9 + 31i across c and 4.3 + 25i along c."]}, "run_times": {"this_property": ["r²SCAN single point with independent-particle optics (11 atoms, 324 k-points, 71 empty bands): 16 min on 4 vCPUs (AMD EPYC)."]}}